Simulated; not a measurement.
{"formula": "YAl2Sn2", "space_group": "Cmcm", "property": "optical response and colour of a metal", "method": {"name": "r²SCAN", "program": "dft", "known_error": "In our tests on 21 metals, its reflectance near 633 nm missed the measured one by 4 percentage points in the median, but by 19 to 28 in copper, TiN and AuAl₂, and in an earlier test by 38 in VN."}, "notes": ["The spectrum is that of independent particles, without local fields or spin–orbit coupling. The free electrons' damping isn't calculated, but taken as 0.1 eV. The transitions between bands are smeared by 0.1 eV, and their lifetimes, which would smooth peaks and dips, are left out.", "A reflectance is a flat surface's at normal incidence, and the colour is that of its mirror reflection in daylight. They and ε are means over polarisations. The film is free-standing and has that mean ε, and the sunlight is AM1.5G. The sphere is far smaller than the wavelength, and a value for a range is a mean over photon energy.", "The lowest plasmon is taken as the first energy at which ε₁ rises through zero with an ε₂ under 2, or under 5 if that zero is sharp. The strongest peak of energy loss can lie far higher. Over 8 eV ε₁ often grazes zero, so the plasmon can be many eV wide, and another zero could have counted. Its energy hasn't been tested against measurement."], "structure": {"cell": {"a": 4.364, "b": 23.136, "c": 4.391}, "sites": [["Y", "4c", 0, 0.1417, 0.25], ["Al", "4c", 0, 0.5377, 0.25], ["Al", "4c", 0, 0.9652, 0.25], ["Sn", "4c", 0, 0.3755, 0.25], ["Sn", "4c", 0, 0.7499, 0.25]], "relaxed_in": "r²SCAN", "starting_structure": "a calculated one from the Alexandria database"}, "values": {"unscreened_plasma_energy_of_free_electrons_eV": 5.08, "least_unscreened_plasma_energy_over_polarisations_eV": 4.31, "polarisation_of_plasmon_and_onset": "along c", "lowest_plasmon_eV": 14.47, "interband_onset_eV": null, "reflectance_percent": {"450 nm": 72, "550 nm": 71, "633 nm": 73, "650 nm": 74}, "permittivity_at_633_nm": {"ε1": -19, "ε2": 28}, "interband_ε2": {"0.5 eV": 146, "0.75 eV": 112, "1 eV": 75, "1.25 eV": 54, "1.5 eV": 43, "2 eV": 27, "3 eV": 14, "5 eV": 4.8}, "plasmonic_quality_−ε1/ε2_at_633_nm": 0.69, "colour_CIELAB": {"L*": 88, "a*": 1, "b*": -1, "C*": 1}, "sunlight_absorbed_by_an_opaque_piece_percent": 25, "daylight_through_a_10_nm_film_percent": 14, "width_of_hyperbolic_range_eV": 0.0, "absorption_of_a_small_sphere_in_water_um2_per_um3": {"400 to 700 nm": 9.4, "700 to 1350 nm": 2.3}, "mean_interband_ε2_from_800_to_2500_nm": 82}, "ground_state": {"method": "r²SCAN", "program": "dft", "energy_above_hull_meV_per_atom": 95, "magnetic_order": "none"}, "notes_on_the_results": {"notes": ["The free electrons' plasma energy is 5.08 eV (5.3 along a, 4.3 along b and 5.5 along c). The plasmon is given for light polarised along c, where the crystal conducts best. With the transitions between bands, the lowest plasmon lies at 14.47 eV, where that polarisation's ε₁ rises through zero and ε₂, with the free electrons' part, is 0.11.", "For light polarised along c, the ε₂ of the transitions between bands is already over 1 at 0.3 eV, the lowest energy that is looked at, so no onset is given. A clear window, in which it stays under 1 just above the plasmon, is looked for only where the plasmon lies under 5 eV.", "At 633 nm, depending on the polarisation, it reflects 71% along a, 76% along b and 72% along c, a contrast of 4 points by the unrounded values.", "The absorption of a small sphere of it in water has no strong, clear peak between 0.5 and 5 eV, but rises to 75 μm² per μm³ by 5 eV. The sphere's plasmon needs ε₁ near −3.5 and a small ε₂."]}, "run_times": {"this_property": ["r²SCAN single point with independent-particle optics (10 atoms, 280 k-points, 119 bands, k·p interpolation between the k-points): 1.8 min on 4 vCPUs (AMD EPYC)."]}}